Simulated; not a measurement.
{"formula": "Zn2OS", "space_group": "I-42d", "property": "point defect", "of": {"defect": "Zn on S's site"}, "method": {"name": "DD-RSH-CAM supercell at one k-point, with the atoms held where r²SCAN left them after a search in PBEsol, and corrected for its size", "program": "VASP 6.6.1, with our DFT code for the band gap and the permittivities, and pydefect 0.10.1 for the correction"}, "notes": ["Charges from +2 to −4 were calculated, in a supercell of 64 atoms whose images lie 9.9 Å apart. There, at one mean-value k-point, away from Γ, VASP relaxed 22 defect structures with PBEsol, and then, with r²SCAN, the best at each charge that the defect held. A relaxation stops, often at its first step in the second functional, once it is predicted to gain under 4 meV more in the first or 8 meV in the second, and that gain is counted. One that runs out of steps may have up to 50 meV left. The size correction (after Kumagai and Oba) uses a static permittivity of 9.4 to 9.7 by axis.", "VASP then ran DD-RSH-CAM on four of the defect's structures and on the perfect cell, with the atoms held. Those are the states that were stable in r²SCAN or might become so, and the hybrid hasn't tested any other charge. The valence-band top is the perfect cell's highest level, moved by r²SCAN's step from its k-point to the true top, and the gap of 3.3 eV is DD-RSH-CAM's by our DFT code. DD-RSH-CAM's share of exact exchange falls from 100% at short range to 19% at long range, which is the inverse of the crystal's electronic permittivity, and is half way between at 0.4 Å.", "Only the nearest neighbours are listed, so longer bonds may be left out.", "In our tests on nine oxides of Zn, Cd or main-group metals, DD-RSH-CAM's gap was always wider than the measured one, by 0.7 eV on average. So this gap may be too wide, and levels may lie nearer one edge or both than is given.", "The remaining notes are on the crystal's structure and ground state.", "The gap of an oxide of Zn, Cd, In or tetravalent Sn in r²SCAN is often half the real one."], "caution": "Some of these results are doubtful; see the notes after them.", "structure": {"cell": {"a": 4.958, "c": 9.901}, "sites": [["Zn", "8d", 0.1943, 0.25, 0.125], ["O", "4a", 0, 0, 0], ["S", "4b", 0, 0, 0.5]], "relaxed_in": "r²SCAN", "starting_structure": "a calculated one from the Open Quantum Materials Database"}, "values": {"host_band_gap_eV": 3.34, "stable_charges": null, "transition_levels": [{"charges": "+2/0", "above_valence_band_eV": null, "below_conduction_band_eV": null}]}, "ground_state": {"method": "r²SCAN", "program": "our DFT code", "energy_above_hull_meV_per_atom": 65, "magnetic_order": "none"}, "notes_on_the_results": {"notes": ["The study in r²SCAN has these doubts. A separate search, for the crystal's doping limits, found this defect lower, with a formation energy at the valence-band top of −1.75 eV at a charge of +4 and −1.49 eV at +3. So which charges are stable isn't settled, nor is any level or energy that this undercuts. Whether a charge more negative than +1 is stable isn't known, since that turns on an energy that this method can't give. The hybrid ran only on its structures, so a level beside a charge of +4 and +3 isn't settled here either.", "As the Fermi level rises through the gap, the defect's charge seems to go from +2 to 0. (+2/0) isn't settled: at a charge of +1, the search for a trapped electron found only one that has at most a quarter of its orbital on any one atom, and whose depth this method can't give. Such a carrier can still be a small polaron that one atom shares with its neighbours. By r²SCAN or r²SCAN+rVV10, with the self-interaction taken out, most that we examined had over two thirds of their orbital on seven atoms. Whatever that state's energy, the charges +2 and 0 cross 2.69 eV above the valence-band top and 0.64 eV below the conduction-band bottom. The charge of 0 may not be stable at all, since the state at a charge of +1 may lie lower. No negative state was found to be stable in the gap (though the crossing (0/−1) lies only 0.31 eV inside the conduction band).", "Counting from the valence-band top, the study from r²SCAN's energies, in HSE06's gap of 2.6 eV, has (+2/0) unsettled at 2.05 eV. Not all of that study's levels are settled.", "At a charge of 0, it has 4 Zn at 2.34 to 2.45 Å, where S had 4 Zn at 2.32 Å, and lies 0.4 Å off the site. At a charge of +2, it has 4 Zn at 2.66 Å, where S had 4 Zn at 2.32 Å."], "on_the_method": {"known_error": "This sort of defect wasn't checked systematically, but donors' levels deeper than 0.1 eV were 0.4 eV from measured ones on average, and anion vacancies' 0.2 eV."}}, "run_times": {"this_property": ["Our DFT code, r²SCAN DFPT permittivity and Born charges with their ground state (8 atoms, 128 k-points, further k-points of its own for the field's response): 29 s on 4 vCPUs (AMD EPYC 9R45).", "Our DFT code, RPA@r²SCAN dielectric matrix at one q-point with its ground state (8 atoms, 9 k-points, 1,092 empty bands, 150 eV screening cutoff): 15 s on 16 vCPUs (AMD EPYC).", "Our DFT code, DD-RSH-CAM single point (8 atoms, 75 k-points): 17 s on 16 vCPUs (AMD EPYC).", "Our DFT code, DD-RSH-CAM's screened stand-in single point with band energies (8 atoms, 75 k-points, bands at 1 k-point): 22 s on 16 vCPUs (AMD EPYC).", "Our DFT code, r²SCAN single point (8 atoms, 75 k-points): 6 s on 4 vCPUs (Intel Xeon).", "Our DFT code, HSE06 single point with band energies (8 atoms, 75 k-points, bands at 1 k-point): 17 s on 16 vCPUs (AMD EPYC).", "Our DFT code, r²SCAN single point with band energies (8 atoms, 147 k-points, bands at 4 k-points): 8 s on 4 vCPUs (AMD EPYC).", "Our DFT code, r²SCAN DFPT Γ-point phonons, permittivity and Born charges with their ground state (8 atoms, 128 k-points, 432-point k-mesh for the density and further k-points of its own for the field's response): 28 s on 16 vCPUs (AMD EPYC).", "pydefect, finite-size charge corrections, 35 runs: 2 to 5 s each on 4 vCPUs, summing to 86 s.", "Its runs, timed or not, include those on the perfect crystal, and the semilocal search for the defect's structures."]}}